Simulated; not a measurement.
{"formula": "Fe5Pt4", "space_group": "I4/mmm", "property": "magnetic moments under pressure", "method": {"name": "r²SCAN, from cells of slightly less and more volume with the shape and atoms relaxed, at 0 K", "program": "dft", "known_error": "In our tests of r²SCAN on three strongly magnetic metals, the net moment's fall with pressure was within 12% of the measured one in two of them, but three times too small in YFe₂, and in 29 crystals whose d ln m/d ln V was 1 or more, another meta-GGA found no magnetic order in half, and typically differed by a factor of two in the rest."}, "notes": ["The values leave out spin–orbit coupling.", "The remaining notes are on the crystal's structure and ground state.", "r²SCAN puts the magnetic metals Cr, Fe and Co too low in energy beside many of their compounds, so one that has been made can seem unstable, most of all where that element is among its competing phases.", "r²SCAN can give a metal moments that are too large, or that the real one lacks, and can choose the wrong order."], "values": {"log_moment_slope_with_log_volume": 0.39, "hydrostatic_bulk_modulus_GPa": 207}, "structure": {"cell": {"a": 8.024, "c": 3.867}, "sites": [["Fe", "2a", 0, 0, 0], ["Fe", "8i", 0.3327, 0, 0], ["Pt", "8h", 0.3322, 0.3322, 0]], "relaxed_in": "r²SCAN", "starting_structure": "a calculated one from the Alexandria database"}, "ground_state": {"method": "r²SCAN", "program": "dft", "energy_above_hull_meV_per_atom": 74, "magnetic_order": "ferromagnetic"}, "notes_on_the_results": {"notes": ["With 2% less and more volume (steps of 0.02 in ln V), and the shape and atoms relaxed, in the same magnetic order, the pressure changes by +4.36 and −3.93 GPa, which is a bulk modulus of 207 GPa. Each 1% of volume changes a by 0.34% and c by 0.32%.", "The integral of the spin density's size, which is 2.06 μB per atom, changes by −0.77% when squeezed and by +0.79% when stretched, so d ln m/d ln V is 0.39. The net moment changes by −0.101 and +0.108 μB per formula unit.", "The remaining notes are on the crystal's structure and ground state.", "Another structure of this formula, one from Alexandria in space group I4/mmm too but with its atoms arranged differently, lies 12 meV per atom below the crystal."]}, "run_times": {"this_property": ["r²SCAN relaxation in a fixed cell, 7 runs (9 atoms, 648 k-points, spin-polarised): from 11 s (3 steps) to 22 s (4 steps) on 16 vCPUs, summing to 2.0 min."]}}